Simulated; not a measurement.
{"formula": "Ba2CeThP4", "space_group": "P2/m", "property": "spin–orbit splittings at the band edges", "method": {"name": "r²SCAN with spin–orbit coupling", "program": "dft", "known_error": "In our tests on 11 semiconductors with no atom heavier than tellurium, r²SCAN's split-off energies were typically 5% under the measured ones (in Carrier and Wei, arXiv:cond-mat/0403409), while its gaps are usually too narrow, and its spin splittings have had only one test against measurement (Sakano et al., arXiv:1205.3005)."}, "notes": ["The bands, and so the gap, were made self-consistent with spin–orbit coupling, with no atom moved.", "The crystal has an inversion, which with time reversal keeps every level twofold, so no band's spins are split.", "Coordinates of k are in the reciprocal axes of the conventional cell.", "The remaining notes are on the crystal's structure and ground state.", "r²SCAN leaves the 4f electron of trivalent Ce at the Fermi level, which can make an insulator a metal. A partly filled 4f shell has several states in r²SCAN, and a calculation can end in one that is up to 0.1 eV per atom above the lowest."], "caution": "The crystal's structure or ground state is in some doubt; see the notes after the results.", "values": {"r²SCAN_gap_without_the_coupling_eV": 0.72, "r²SCAN_gap_with_the_coupling_eV": 0.65, "valence_top_at": "Γ", "conduction_bottom_at": "zone-boundary point k = (0.5, 0, −0.5)", "valence_spin_splitting_meV": 0, "valence_spin_splitting_coefficient_α_eV_Å": 0, "conduction_spin_splitting_meV": 0, "conduction_spin_splitting_coefficient_α_eV_Å": 0}, "structure": {"cell": {"a": 7.441, "b": 4.298, "c": 7.727, "beta": 108.75}, "sites": [["Ba", "1a", 0, 0, 0], ["Ba", "1e", 0.5, 0.5, 0], ["Ce", "1f", 0, 0.5, 0.5], ["Th", "1g", 0.5, 0, 0.5], ["P", "2m", 0.2322, 0, 0.7061], ["P", "2n", 0.2606, 0.5, 0.2906]], "relaxed_in": "r²SCAN+rVV10", "starting_structure": "a calculated one from the Alexandria database"}, "ground_state": {"method": "r²SCAN+rVV10", "program": "dft", "energy_above_hull_meV_per_atom": 20, "magnetic_order": "none"}, "notes_on_the_results": {"notes": ["Without the coupling, neither edge is a threefold level that lies clear of the other bands, so no split-off energy is given.", "The remaining notes are on the crystal's structure and ground state.", "At its size, the gap in r²SCAN+rVV10 is typically 20 to 40% too narrow, by our tests, and can be under half the real one.", "Its Ce comes out tetravalent, with no moment, which is doubtful in a compound without N, O, F or Cl: in our tests Ce was trivalent in all 30 such compounds that had a gap and a measured structure, though most of their formulas ask for that. So the real crystal, if it exists, may have moments on Ce, and then a narrower gap or none, whatever the method's usual error."]}, "run_times": {"this_property": ["r²SCAN single point, 2 runs (8 atoms): 18 s (48 k-points) and 24 s (168 k-points) on 4 vCPUs (Intel Xeon).", "r²SCAN single point with band energies (8 atoms, 96 k-points, bands at 144 k-points): 7 s on 16 vCPUs (AMD EPYC).", "r²SCAN single point with band energies (8 atoms, 96 k-points, bands at 26 k-points): 20 s on 4 vCPUs (Intel Xeon).", "r²SCAN+SOC single point with band energies (8 atoms, 60 k-points, with a search for the band edges over many further k-points): 20 s on 16 vCPUs (Intel Xeon).", "Together these used 11 vCPU-minutes."]}}